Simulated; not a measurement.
{"series": "The ions of TiMe₄₋ₙFₙ, in the gas", "what_changes": "the number of Me ligands that F replaces, n", "about": "These values are gathered from the members' own records, and the series may have further members that aren't given here. A pair of members is compared in the methods that have both. The methods disagree on it if two put it in opposite orders, each by more than any stated margin, and it's otherwise too close to tell if one is within that margin. Signs are counted likewise. A percentage is null where the mean size is within the margin. Agreement between methods doesn't show that they're right.", "quantities": [{"quantity": "the vertical ionisation energy, in eV", "methods_and_checks": ["Single points in PySCF, in a triple-zeta basis with diffuse functions (quadruple zeta for CCSD(T)), on ωB97X-D3(BJ) structures, with a shared spin–orbit shift and, unless the value is vertical, zero-point energy. A member may never have been made. The check that follows covers only the members that are marked as within it. On 24 measured vertical ionisation energies of transition metals' compounds (d⁰ and d¹⁰ halides and oxides, metallocenes and two carbonyls), ωB97M-V is off by a mean of 0.22 eV (2.3%), which passes the limit of 5% that was set beforehand, as do its trends."], "members": [{"member": "TiMe4", "note": "In B2GP-PLYP-D3(BJ), TiMe4⁺ at the neutral's structure slid away from the electronic state that it started in.", "ωB97M-V": 9.53, "PBE0-D3(BJ)": 9.2, "r²SCAN-D4": 9.01, "B2GP-PLYP-D3(BJ)": 9.46, "CCSD(T)": 9.53}, {"member": "TiMeF3", "ωB97M-V": 11.28, "PBE0-D3(BJ)": 11.14, "r²SCAN-D4": 10.91, "B2GP-PLYP-D3(BJ)": 11.15, "CCSD(T)": 11.25}, {"member": "TiF4", "note": "It's within the check.", "ωB97M-V": 15.35, "PBE0-D3(BJ)": 14.92, "r²SCAN-D4": 14.33, "B2GP-PLYP-D3(BJ)": 15.38, "CCSD(T)": 15.54}], "agreement": {"margin": 0.05, "all methods": {"on_each_member's_sign": {"agree": 3, "disagree": 0}, "on_each_pair's_order": {"agree": 3, "disagree": 0}}, "PBE0-D3(BJ) against ωB97M-V": {"on_each_member's_sign": {"agree": 3, "disagree": 0}, "on_each_pair's_order": {"agree": 3, "disagree": 0}, "mean_difference": -0.3, "mean_absolute_difference_as_percent_of_the_mean_size": 2.5, "mean_absolute_difference_in_changes_between_members_as_percent_of_their_mean_size": 5.0}, "r²SCAN-D4 against ωB97M-V": {"on_each_member's_sign": {"agree": 3, "disagree": 0}, "on_each_pair's_order": {"agree": 3, "disagree": 0}, "mean_difference": -0.637, "mean_absolute_difference_as_percent_of_the_mean_size": 5.3, "mean_absolute_difference_in_changes_between_members_as_percent_of_their_mean_size": 11.2}, "B2GP-PLYP-D3(BJ) against ωB97M-V": {"on_each_member's_sign": {"agree": 3, "disagree": 0}, "on_each_pair's_order": {"agree": 3, "disagree": 0}, "mean_difference": -0.0567, "mean_absolute_difference_as_percent_of_the_mean_size": 0.6, "mean_absolute_difference_in_changes_between_members_as_percent_of_their_mean_size": 2.7}, "CCSD(T) against ωB97M-V": {"on_each_member's_sign": {"agree": 3, "disagree": 0}, "on_each_pair's_order": {"agree": 3, "disagree": 0}, "mean_difference": 0.0533, "mean_absolute_difference_as_percent_of_the_mean_size": 0.6, "mean_absolute_difference_in_changes_between_members_as_percent_of_their_mean_size": 3.8}}}, {"quantity": "the adiabatic ionisation energy, in eV", "methods_and_checks": ["Single points in PySCF, in a triple-zeta basis with diffuse functions (quadruple zeta for CCSD(T)), on ωB97X-D3(BJ) structures, with a shared spin–orbit shift and, unless the value is vertical, zero-point energy. A member may never have been made. Each ion has the lowest form that any start reached. Other isomers weren't searched for, and may lie lower. The check that follows covers only the members that are marked as within it. On 23 measured adiabatic ionisation energies of transition metals' compounds (small oxides, carbonyls, Cp compounds and three monofluorides), ωB97M-V is off by a mean of 0.22 eV (2.9%), which passes the limit of 5% that was set beforehand, as do its trends."], "members": [{"member": "TiMe4", "note": "TiMe4⁺ has 2 new Ti–H contacts at a bonding distance (2.12, 2.19 Å) and 1 new C–C contact at a bonding distance (1.53 Å). So this value isn't comparable with an intact ion's.", "ωB97M-V": 7.04, "PBE0-D3(BJ)": 7.0, "r²SCAN-D4": 7.27, "B2GP-PLYP-D3(BJ)": 7.21, "CCSD(T)": 7.29}, {"member": "TiMeF3", "ωB97M-V": 10.31, "PBE0-D3(BJ)": 10.19, "r²SCAN-D4": 10.02, "B2GP-PLYP-D3(BJ)": 10.22, "CCSD(T)": 10.33}, {"member": "TiF4", "ωB97M-V": 14.38, "PBE0-D3(BJ)": 14.31, "r²SCAN-D4": 14.32, "B2GP-PLYP-D3(BJ)": 14.41, "CCSD(T)": 14.47}], "agreement": {"margin": 0.05, "all methods": {"on_each_member's_sign": {"agree": 3, "disagree": 0}, "on_each_pair's_order": {"agree": 3, "disagree": 0}}, "PBE0-D3(BJ) against ωB97M-V": {"on_each_member's_sign": {"agree": 3, "disagree": 0}, "on_each_pair's_order": {"agree": 3, "disagree": 0}, "mean_difference": -0.0767, "mean_absolute_difference_as_percent_of_the_mean_size": 0.7, "mean_absolute_difference_in_changes_between_members_as_percent_of_their_mean_size": 1.1}, "r²SCAN-D4 against ωB97M-V": {"on_each_member's_sign": {"agree": 3, "disagree": 0}, "on_each_pair's_order": {"agree": 3, "disagree": 0}, "mean_difference": -0.04, "mean_absolute_difference_as_percent_of_the_mean_size": 1.8, "mean_absolute_difference_in_changes_between_members_as_percent_of_their_mean_size": 7.1}, "B2GP-PLYP-D3(BJ) against ωB97M-V": {"on_each_member's_sign": {"agree": 3, "disagree": 0}, "on_each_pair's_order": {"agree": 3, "disagree": 0}, "mean_difference": 0.0367, "mean_absolute_difference_as_percent_of_the_mean_size": 0.9, "mean_absolute_difference_in_changes_between_members_as_percent_of_their_mean_size": 3.5}, "CCSD(T) against ωB97M-V": {"on_each_member's_sign": {"agree": 3, "disagree": 0}, "on_each_pair's_order": {"agree": 3, "disagree": 0}, "mean_difference": 0.12, "mean_absolute_difference_as_percent_of_the_mean_size": 1.1, "mean_absolute_difference_in_changes_between_members_as_percent_of_their_mean_size": 3.1}}}, {"quantity": "the adiabatic electron affinity, in eV", "methods_and_checks": ["Single points in PySCF, in a triple-zeta basis with diffuse functions (quadruple zeta for CCSD(T)), on ωB97X-D3(BJ) structures, with a shared spin–orbit shift and, unless the value is vertical, zero-point energy. A member may never have been made. Each ion has the lowest form that any start reached. Other isomers weren't searched for, and may lie lower. The check that follows covers only the members that are marked as within it. On 36 measured adiabatic electron affinities of transition metals' compounds (mostly oxides and carbonyls, with only two halides), ωB97M-V is off by a mean of 0.20 eV (9.8%), which passes the limit of 12% that was set beforehand, as do its trends."], "members": [{"member": "TiMe4", "ωB97M-V": 0.82, "PBE0-D3(BJ)": 0.65, "r²SCAN-D4": 0.4, "B2GP-PLYP-D3(BJ)": 0.6, "CCSD(T)": 0.72}, {"member": "TiMeF3", "ωB97M-V": 1.38, "PBE0-D3(BJ)": 1.21, "r²SCAN-D4": 0.86, "B2GP-PLYP-D3(BJ)": 1.25, "CCSD(T)": 1.28}, {"member": "TiF4", "ωB97M-V": 1.76, "PBE0-D3(BJ)": 1.57, "r²SCAN-D4": 1.15, "B2GP-PLYP-D3(BJ)": 1.63, "CCSD(T)": 1.65}], "agreement": {"margin": 0.05, "all methods": {"on_each_member's_sign": {"agree": 3, "disagree": 0}, "on_each_pair's_order": {"agree": 3, "disagree": 0}}, "PBE0-D3(BJ) against ωB97M-V": {"on_each_member's_sign": {"agree": 3, "disagree": 0}, "on_each_pair's_order": {"agree": 3, "disagree": 0}, "mean_difference": -0.177, "mean_absolute_difference_as_percent_of_the_mean_size": 13.4, "mean_absolute_difference_in_changes_between_members_as_percent_of_their_mean_size": 2.1}, "r²SCAN-D4 against ωB97M-V": {"on_each_member's_sign": {"agree": 3, "disagree": 0}, "on_each_pair's_order": {"agree": 3, "disagree": 0}, "mean_difference": -0.517, "mean_absolute_difference_as_percent_of_the_mean_size": 39.1, "mean_absolute_difference_in_changes_between_members_as_percent_of_their_mean_size": 20.2}, "B2GP-PLYP-D3(BJ) against ωB97M-V": {"on_each_member's_sign": {"agree": 3, "disagree": 0}, "on_each_pair's_order": {"agree": 3, "disagree": 0}, "mean_difference": -0.16, "mean_absolute_difference_as_percent_of_the_mean_size": 12.1, "mean_absolute_difference_in_changes_between_members_as_percent_of_their_mean_size": 9.6}, "CCSD(T) against ωB97M-V": {"on_each_member's_sign": {"agree": 3, "disagree": 0}, "on_each_pair's_order": {"agree": 3, "disagree": 0}, "mean_difference": -0.103, "mean_absolute_difference_as_percent_of_the_mean_size": 7.8, "mean_absolute_difference_in_changes_between_members_as_percent_of_their_mean_size": 1.1}}}, {"quantity": "the peak of the total cross section for ionisation by electrons, in Å²", "methods_and_checks": ["The binary-encounter-Bethe (BEB) model, on PySCF's Hartree–Fock orbitals with its threshold moved to DFT's ionisation energy, or on G₀W₀'s levels from ωB97X-D3(BJ). Both have core potentials beyond Ne. On 1 measured peak cross section of a transition metal's compound, BEB on Hartree–Fock's levels is off by 0.30 Å² (2.0%), but that is too few to judge."], "members": [{"member": "TiMe4", "BEB on Hartree–Fock's levels": 16.6, "BEB on G₀W₀'s levels": 18.0}, {"member": "TiMeF3", "BEB on Hartree–Fock's levels": 8.2, "BEB on G₀W₀'s levels": 9.69}, {"member": "TiF4", "BEB on Hartree–Fock's levels": 6.53, "BEB on G₀W₀'s levels": 7.68}], "agreement": {"BEB on G₀W₀'s levels against BEB on Hartree–Fock's levels": {"on_each_member's_sign": {"agree": 3, "disagree": 0}, "on_each_pair's_order": {"agree": 3, "disagree": 0}, "mean_difference": 1.35, "mean_absolute_difference_as_percent_of_the_mean_size": 12.9, "mean_absolute_difference_in_changes_between_members_as_percent_of_their_mean_size": 3.4}}}, {"quantity": "the mean static electronic polarisability, in Å³", "methods_and_checks": ["ωB97M-V without its VV10 term, in PySCF, with all electrons in x2c-TZVPPall and diffuse functions. The polarisability is the electronic part alone, from the dipole in small static fields. The check that follows covers only the members that are marked as within it. On 16 measured polarisabilities (of hydrides, halides, three metallocenes and OsO4), ωB97M-V is off by a mean of 0.31 Å³ (3.6%), which passes the limit of 6% that was set beforehand, as do its trends."], "members": [{"member": "TiMe4", "ωB97M-V": 14.5}, {"member": "TiMeF3", "ωB97M-V": 7.15}, {"member": "TiF4", "ωB97M-V": 4.89}]}]}